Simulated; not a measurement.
{"formula": "SiP4H8", "space_group": "P2_1/c", "property": "effective masses", "method": {"name": "r²SCAN+rVV10 without spin–orbit coupling or phonons, as the bare bands' conductivity masses, averaged over each edge's carriers at 300 K", "program": "The DFT code and BoltzTraP2 26.3.1"}, "notes": ["A carrier's mass is the harmonic mean over directions.", "The distance to the next band is the least at one k-point, among the states within 0.1 eV of the edge.", "Coordinates of k are in the reciprocal axes of the conventional cell.", "The remaining notes are on the crystal's structure and ground state.", "In a crystal of molecules, the gap in r²SCAN+rVV10 was typically 35 to 45% narrower than by G₀W₀ in our tests."], "caution": "Some of these results are doubtful; see the notes after them.", "values": {"electron_mass_mₑ": 1.5, "electron_masses_by_direction_mₑ": {"along b": 1.1, "at 19° from [101]": 1.3, "at 13° from [10−1]": 3.1}, "electron_density_of_states_mass_mₑ": 3.5, "effective_density_of_conduction_states_at_300_K_per_cm3": 1.6e+20, "conduction_bottom_at": "near k = (0.33, 0.43, −0.56)", "distance_to_the_next_conduction_band_eV": 0.0, "hole_mass_mₑ": 3.4, "hole_masses_by_direction_mₑ": {"along b": 1.8, "at 2° from a": 4.1, "at 2° from the normal to the ab plane": 15}, "hole_density_of_states_mass_mₑ": 6.1, "effective_density_of_valence_states_at_300_K_per_cm3": 3.8e+20, "valence_top_at": "zone-boundary point k = (0.5, 0, 0)", "distance_to_the_next_valence_band_eV": 0.0}, "structure": {"cell": {"a": 9.838, "b": 7.228, "c": 10.923, "beta": 103.37}, "sites": [["Si", "4e", 0.2542, 0.0576, 0.371], ["P", "4e", 0.0755, 0.0228, 0.2004], ["P", "4e", 0.197, 0.5851, 0.0378], ["P", "4e", 0.3039, 0.1412, 0.9231], ["P", "4e", 0.4464, 0.5759, 0.8289], ["H", "4e", -0.0209, 0.13, 0.2498], ["H", "4e", 0.1181, 0.1732, 0.1342], ["H", "4e", 0.0749, 0.6703, 0.9643], ["H", "4e", 0.281, 0.7441, 0.0341], ["H", "4e", 0.2834, 0.0814, 0.796], ["H", "4e", 0.3786, 0.7457, 0.7862], ["H", "4e", 0.4224, 0.4989, 0.7058], ["H", "4e", 0.4508, 0.1622, 0.9395]], "relaxed_in": "r²SCAN+rVV10", "starting_structure": "a calculated one from the Materials Project"}, "ground_state": {"method": "r²SCAN+rVV10", "program": "dft", "energy_above_hull_meV_per_atom": 22, "magnetic_order": "none"}, "notes_on_the_results": {"on_the_method": {"known_error": "We have no test on crystals of molecules or on bands as narrow as its holes', whose masses depend strongly on the functional, and whose real carriers often hop as small polarons."}}, "run_times": {"this_property": ["r²SCAN+rVV10 single point with band energies, 7 runs (52 atoms, 18 k-points): from 8 s (bands at 1 k-point) to 48 s (bands at 320 k-points) on 16 vCPUs (AMD EPYC), summing to 3.8 min.", "BoltzTraP2, band interpolation and Boltzmann transport (52 atoms, 8 bands, 683 irreducible k-points): 13 s on 4 vCPUs (AMD EPYC).", "Together these used 61 vCPU-minutes."]}}